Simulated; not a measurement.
{"subject": "A step of wet etching: the Si–O bond of Si(NH₂)₂(OH)–OSiH₃, attacked in water by two HF, with 3 further water molecules", "context": "The cluster is a free molecule that stands for one site of silicon oxynitride, with no lattice to hold it. The etchant is met in concentrated HF. Clusters and etchants are crossed systematically, so this needn't be a workable etch, and one step's rate isn't a film's etch rate.", "cluster_smiles": "N[Si:1](N)(O)[O:2][SiH3]", "etchant_smiles": "[FH:3].F", "numbered_atoms": "1 is the centre, 2 leaves it, and 3 or an atom like it attacks. Protons on N, O, S and halogens are free to move, so the names are of the starting forms.", "total_charge": 0, "method": {"search": "A learned potential (OrbMol-v2), with a correction for the solvent that we fitted to DFT, searched at random for the complexes, intermediates and saddles, with protons passing directly or by way of the other molecules. It kept only paths on which the named etchant breaks the named bond, though a water may bind the centre too, and which leave the cluster's other bonds whole. So an attack by another of the molecules, on another bond or on a capping group may be faster. Most of that search ran on a quicker network that we taught to copy the potential, which then refined the lowest. All structures are closed shells, so no path by way of radicals, or of the solid's own electrons and holes, was searched.", "structures_and_vibrations": "B3LYP-D4 in PySCF, in a C-PCM continuum of water with SMD's radii (but at least 2 Å for metals), then converged the lowest candidates, followed each saddle downhill to both its ends by relaxations in short steps, and gave the vibrations, by differences of its forces. Its basis is def2-SVP on H to F, and def2-TZVP on heavier atoms without the main groups' f functions, with diffuse functions on N, chalcogens and halogens. Every structure, vibration and energy here is from DFT or beyond. ", "energies": "Final energies are single points by PySCF, in the def2-TZVPD basis with density fitting, in SMD's continuum of water at 25 °C, with SMD18's radii for Br and I and at least 2 Å for each metal. Elements past Kr have def2's scalar-relativistic core potentials, and there is no other relativity, no spin–orbit coupling and no counterpoise correction. The second continuum is C-PCM, with 1.2 times the van der Waals radii (1.32 Å for H, and at least 2.4 Å for metals) and no surface tensions. The values in a vacuum are on the same structures. There most ions with two or more negative charges don't bind their last electrons, which only the basis holds in. CCSD(T) is a composite estimate of its basis limit in a vacuum, with ωB97M-V's solvation energy added: Hartree–Fock in quadruple zeta, MP2's correlation extrapolated from triple and quadruple zeta (both by PySCF), and Psi4's DLPNO-CCSD(T) less its local MP2 in triple zeta, with its normal cut-offs, but for a tight one on pairs and looser ones on triples. The bases are jun-cc-pV(n+d)Z for H, B to F and Al to Cl, cc-pwCVnZ for the d block, and aug-cc-pwCVnZ less its highest diffuse shell for the heavier p block, with core potentials from Cu on. The d block's outer cores and the heavier p block's d shells are correlated, and other cores are frozen. On 14 small reactions of ours, the local approximation was 0.014 eV (0.6% of their mean size) from canonical CCSD(T) on average, and at most 0.04 eV (3%), and bound every complex a little too weakly.", "charges_and_bond_orders": "Charges, Wiberg's bond orders (both in intrinsic atomic orbitals) and frontier levels are ωB97M-V's in SMD. Atoms are numbered by their lines in that point's own structure, and angles are in degrees.", "free_energies": "A free energy adds to each method's energy the zero-point and thermal terms of a rigid rotor and harmonic oscillator, with Grimme's free-rotor entropy for soft modes, at 1 mol/L. Each state is the lowest arrangement that was found for it, with no symmetry number or entropy of conformers, so values are for one bond. Changes of conformer and of hydrogen bonds, the moves of protons away from an intermediate's centre or within the reactants' and products' complexes, and a metal's uptake of water are all taken to be fast.", "barriers_and_rates": "The barrier is the largest rise in free energy along the path, from the separate reactants, their complex, or any intermediate that is reached before that rise's top. B3LYP-D4, with estimated thermal terms, judges which minima off the path are so reached. But where such a minimum seemed deep enough to raise the barrier, and its way in lay within about 30 kJ/mol of that top, ωB97M-V at 25 °C settles it for all methods. Every method's barrier is along the path that is lowest by ωB97M-V, which needn't be its own lowest. Rates are Eyring's, with no tunnelling or recrossing. The continuum is that of pure water at 25 °C at every temperature, which is a rough stand-in for a hot or concentrated bath, and its own entropy is counted in the energy. Bringing molecules together costs a gas's entropy here, so a barrier from the separate reactants probably grows too fast with temperature, by roughly 15 kJ/mol in 100 K, and these rates give no reliable activation energy."}, "known_errors": "These calculations missed their check against measurements, in every method. On 31 measured rates of molecules in water, ωB97M-V's barriers are 13 kJ/mol (17%) off on average, which is over a hundredfold in rate. It orders 49 of 53 clearly different pairs of molecules' rates rightly, but its differences are about as far off as the measured ones are large. Against 19 etch rates of Si, Ge and their compounds, each taken as one site's barrier, it's 27 kJ/mol (30%) off, and orders only 16 of 21 clear pairs rightly, so it doesn't predict selectivities. Its 22 activation energies are 30 kJ/mol (51%) too low on average. No molecule tested an oxidation, fluoride's attack on Si, or any bond of Si or Ge but Si–O, and nothing tested HfO₂, ZrO₂, a low-k film or any III–V compound but AlN. For Si–O bonds, ωB97M-V's barriers are 13 kJ/mol (19%) too high on average for four methylsiloxanes with H₃O⁺ and OH⁻, but 30 (30%) too low against six etch rates of silica. In our own tests, three new searches in place of the one, with an earlier and less thorough way of following them up, moved 102 barriers by 4 kJ/mol (6%) on average, 13 of them by over 10, and by at most 26. Converging and vibrating the structures again in a triple-zeta basis on every atom moved 21 smaller cases' barriers by 1.2 kJ/mol (1.4%) on average, and by at most 4. The forces leave out the grid's response. Adding it, on a finer grid, moved 34 structures' free energies by 0.3 kJ/mol on average (0.4% of a typical barrier), and by at most 3.", "separate_reactants": {"about": "The zero of every level is the cluster alone at 1 mol/L, and the etchant together with its waters at 1 mol/L, each in the continuum. That leaves out the coming together of HF and HF from a dilute bath, whose free energy is +4 kJ/mol by ωB97M-V at 1 mol/L, from three waters round each.", "cluster": {"centre": "Si2", "centre's_charge": 1.85, "centre's_neighbours": [{"atoms": "Si2–O5", "group": "O(Si), which leaves", "length_ang": 1.643, "bond_order": 0.69, "charge": -1.02, "hydrogen_bonds_accepted": 0}, {"atoms": "Si2–N1", "group": "NH₂", "length_ang": 1.702, "bond_order": 0.82, "charge": -1.06, "hydrogen_bonds_accepted": 0, "angle_from_the_leaving_atom": 107}, {"atoms": "Si2–N3", "group": "NH₂", "length_ang": 1.7, "bond_order": 0.83, "charge": -1.06, "hydrogen_bonds_accepted": 0, "angle_from_the_leaving_atom": 117}, {"atoms": "Si2–O4", "group": "OH", "length_ang": 1.658, "bond_order": 0.72, "charge": -0.92, "hydrogen_bonds_accepted": 0, "angle_from_the_leaving_atom": 101}], "highest_filled_eV": -9.888, "lowest_empty_eV": 0.752}, "etchant_with_its_waters": {"molecules": "2 HF + 3 H₂O", "highest_filled_eV": -11.835}}, "mechanism": "associative: the centre takes a new group, and the bond breaks afterwards", "lowest_path_found": [{"point": "the reactants' complex", "molecules": "Si₂H₉N₂O₂⁺ + HF₂⁻ + 3 H₂O", "free_energy_at_25_C_kJ_per_mol": {"ωB97M-V": -10.3, "PBE0-D3(BJ)": -14.3, "r²SCAN-D4": -15.7, "LC-ωPBE-D3(BJ)": -12.5, "ωB97M-V in C-PCM": -8.4}, "energy_without_thermal_terms_by_ωB97M-V_kJ_per_mol": -74.5, "centre": "Si2", "centre's_charge": 1.89, "centre's_neighbours": [{"atoms": "Si2–O5", "group": "O(Si), which leaves", "length_ang": 1.614, "bond_order": 0.75, "charge": -1.01, "hydrogen_bonds_accepted": 0}, {"atoms": "Si2–N1", "group": "NH₂", "length_ang": 1.678, "bond_order": 0.88, "charge": -1.06, "hydrogen_bonds_accepted": 0, "angle_from_the_leaving_atom": 111}, {"atoms": "Si2–N3", "group": "NH₃", "length_ang": 1.824, "bond_order": 0.54, "charge": -0.82, "hydrogen_bonds_accepted": 0, "angle_from_the_leaving_atom": 101}, {"atoms": "Si2–O4", "group": "OH", "length_ang": 1.614, "bond_order": 0.83, "charge": -0.93, "hydrogen_bonds_accepted": 0, "angle_from_the_leaving_atom": 116}]}, {"point": "saddle 1", "what": "Between the two ends of its descents, Si2–F8 forms and H21 moves from F8 to F7.", "unstable_mode_per_cm": "151i", "that_mode_mostly_changes": ["Si2–F8"], "free_energy_at_25_C_kJ_per_mol": {"ωB97M-V": 11.6, "PBE0-D3(BJ)": 14.0, "r²SCAN-D4": 6.6, "LC-ωPBE-D3(BJ)": 13.8, "ωB97M-V in C-PCM": 14.9}, "energy_without_thermal_terms_by_ωB97M-V_kJ_per_mol": -61.0, "centre": "Si2", "centre's_charge": 1.86, "centre's_neighbours": [{"atoms": "Si2–O5", "group": "O(Si), which leaves", "length_ang": 1.621, "bond_order": 0.75, "charge": -1.01, "hydrogen_bonds_accepted": 0}, {"atoms": "Si2–N1", "group": "NH₂", "length_ang": 1.705, "bond_order": 0.82, "charge": -1.03, "hydrogen_bonds_accepted": 1, "angle_from_the_leaving_atom": 121}, {"atoms": "Si2–N3", "group": "NH₃", "length_ang": 1.844, "bond_order": 0.55, "charge": -0.79, "hydrogen_bonds_accepted": 0, "angle_from_the_leaving_atom": 99}, {"atoms": "Si2–O4", "group": "OH", "length_ang": 1.634, "bond_order": 0.77, "charge": -0.88, "hydrogen_bonds_accepted": 1, "angle_from_the_leaving_atom": 114}, {"atoms": "Si2–F8", "group": "F", "length_ang": 2.432, "bond_order": 0.14, "charge": -0.61, "hydrogen_bonds_accepted": 1, "angle_from_the_leaving_atom": 81}], "other_changing_bonds": [{"atoms": "F7–H21", "length_ang": 1.1, "bond_order": 0.45}, {"atoms": "F8–H21", "length_ang": 1.186, "bond_order": 0.37}]}, {"point": "intermediate 1", "what": "an adduct", "molecules": "Si₂H₉N₂O₂F + HF + 3 H₂O", "free_energy_at_25_C_kJ_per_mol": {"ωB97M-V": -46.2, "PBE0-D3(BJ)": -42.5, "r²SCAN-D4": -50.2, "LC-ωPBE-D3(BJ)": -43.5, "ωB97M-V in C-PCM": -44.6}, "energy_without_thermal_terms_by_ωB97M-V_kJ_per_mol": -122.7, "centre": "Si2", "centre's_charge": 1.86, "centre's_neighbours": [{"atoms": "Si2–O5", "group": "O(Si), which leaves", "length_ang": 1.668, "bond_order": 0.67, "charge": -1.03, "hydrogen_bonds_accepted": 0}, {"atoms": "Si2–N1", "group": "NH₂", "length_ang": 1.745, "bond_order": 0.74, "charge": -1.01, "hydrogen_bonds_accepted": 1, "angle_from_the_leaving_atom": 121}, {"atoms": "Si2–N3", "group": "NH₃", "length_ang": 1.98, "bond_order": 0.42, "charge": -0.77, "hydrogen_bonds_accepted": 0, "angle_from_the_leaving_atom": 88}, {"atoms": "Si2–O4", "group": "OH", "length_ang": 1.662, "bond_order": 0.73, "charge": -0.93, "hydrogen_bonds_accepted": 0, "angle_from_the_leaving_atom": 117}, {"atoms": "Si2–F7", "group": "F", "length_ang": 1.718, "bond_order": 0.49, "charge": -0.64, "hydrogen_bonds_accepted": 0, "angle_from_the_leaving_atom": 93}]}, {"point": "saddle 2", "what": "Between the two ends of its descents, H21 moves from O11 to N1 and H23 moves from F8 to O11.", "unstable_mode_per_cm": "944i", "that_mode_mostly_changes": ["N1–H21", "O11–H21"], "free_energy_at_25_C_kJ_per_mol": {"ωB97M-V": -32.4, "PBE0-D3(BJ)": -36.2, "r²SCAN-D4": -48.6, "LC-ωPBE-D3(BJ)": -35.6, "ωB97M-V in C-PCM": -26.5}, "energy_without_thermal_terms_by_ωB97M-V_kJ_per_mol": -106.5, "centre": "Si2", "centre's_charge": 1.88, "centre's_neighbours": [{"atoms": "Si2–O5", "group": "O(Si), which leaves", "length_ang": 1.656, "bond_order": 0.7, "charge": -1.02, "hydrogen_bonds_accepted": 0}, {"atoms": "Si2–N1", "group": "NH₂", "length_ang": 1.787, "bond_order": 0.64, "charge": -0.93, "hydrogen_bonds_accepted": 1, "angle_from_the_leaving_atom": 120}, {"atoms": "Si2–N3", "group": "NH₃", "length_ang": 1.972, "bond_order": 0.42, "charge": -0.77, "hydrogen_bonds_accepted": 0, "angle_from_the_leaving_atom": 87}, {"atoms": "Si2–O4", "group": "OH", "length_ang": 1.656, "bond_order": 0.74, "charge": -0.91, "hydrogen_bonds_accepted": 1, "angle_from_the_leaving_atom": 121}, {"atoms": "Si2–F7", "group": "F", "length_ang": 1.704, "bond_order": 0.51, "charge": -0.63, "hydrogen_bonds_accepted": 0, "angle_from_the_leaving_atom": 94}], "other_changing_bonds": [{"atoms": "N1–H21", "length_ang": 1.356, "bond_order": 0.37}, {"atoms": "F8–H23", "length_ang": 1.219, "bond_order": 0.34}, {"atoms": "O11–H21", "length_ang": 1.169, "bond_order": 0.47}, {"atoms": "O11–H23", "length_ang": 1.139, "bond_order": 0.5}]}, {"point": "intermediate 2", "what": "an adduct", "molecules": "Si₂H₁₀N₂O₂F⁺ + F⁻ + 3 H₂O", "free_energy_at_25_C_kJ_per_mol": {"ωB97M-V": -73.9, "PBE0-D3(BJ)": -69.3, "r²SCAN-D4": -79.9, "LC-ωPBE-D3(BJ)": -75.0, "ωB97M-V in C-PCM": -61.7}, "energy_without_thermal_terms_by_ωB97M-V_kJ_per_mol": -158.0, "centre": "Si2", "centre's_charge": 1.91, "centre's_neighbours": [{"atoms": "Si2–O5", "group": "O(Si), which leaves", "length_ang": 1.63, "bond_order": 0.7, "charge": -1.02, "hydrogen_bonds_accepted": 0}, {"atoms": "Si2–N1", "group": "NH₃", "length_ang": 1.919, "bond_order": 0.48, "charge": -0.78, "hydrogen_bonds_accepted": 0, "angle_from_the_leaving_atom": 91}, {"atoms": "Si2–N3", "group": "NH₃", "length_ang": 1.94, "bond_order": 0.46, "charge": -0.76, "hydrogen_bonds_accepted": 0, "angle_from_the_leaving_atom": 91}, {"atoms": "Si2–O4", "group": "OH", "length_ang": 1.637, "bond_order": 0.77, "charge": -0.93, "hydrogen_bonds_accepted": 0, "angle_from_the_leaving_atom": 124}, {"atoms": "Si2–F7", "group": "F", "length_ang": 1.638, "bond_order": 0.59, "charge": -0.6, "hydrogen_bonds_accepted": 0, "angle_from_the_leaving_atom": 116}]}, {"point": "saddle 3", "what": "Between the two ends of its descents, Si2–O10 forms and H16 moves from O10 to F8.", "unstable_mode_per_cm": "63i", "that_mode_mostly_changes": ["Si2–O10"], "free_energy_at_25_C_kJ_per_mol": {"ωB97M-V": -31.3, "PBE0-D3(BJ)": -22.4, "r²SCAN-D4": -35.2, "LC-ωPBE-D3(BJ)": -29.4, "ωB97M-V in C-PCM": -22.6}, "energy_without_thermal_terms_by_ωB97M-V_kJ_per_mol": -117.4, "centre": "Si2", "centre's_charge": 1.89, "centre's_neighbours": [{"atoms": "Si2–O5", "group": "O(Si), which leaves", "length_ang": 1.655, "bond_order": 0.67, "charge": -1.02, "hydrogen_bonds_accepted": 0}, {"atoms": "Si2–N1", "group": "NH₃", "length_ang": 1.907, "bond_order": 0.5, "charge": -0.77, "hydrogen_bonds_accepted": 0, "angle_from_the_leaving_atom": 91}, {"atoms": "Si2–N3", "group": "NH₃", "length_ang": 1.916, "bond_order": 0.49, "charge": -0.76, "hydrogen_bonds_accepted": 0, "angle_from_the_leaving_atom": 90}, {"atoms": "Si2–O4", "group": "OH", "length_ang": 1.659, "bond_order": 0.71, "charge": -0.93, "hydrogen_bonds_accepted": 0, "angle_from_the_leaving_atom": 102}, {"atoms": "Si2–F7", "group": "F", "length_ang": 1.672, "bond_order": 0.54, "charge": -0.6, "hydrogen_bonds_accepted": 1, "angle_from_the_leaving_atom": 155}, {"atoms": "Si2–O10", "group": "OH₂", "length_ang": 2.689, "bond_order": 0.1, "charge": -0.75, "hydrogen_bonds_accepted": 1, "angle_from_the_leaving_atom": 80}]}, {"point": "intermediate 3", "what": "an adduct", "molecules": "Si₂H₁₁N₂O₃F + HF + 2 H₂O", "free_energy_at_25_C_kJ_per_mol": {"ωB97M-V": -79.9, "PBE0-D3(BJ)": -71.2, "r²SCAN-D4": -84.7, "LC-ωPBE-D3(BJ)": -80.6, "ωB97M-V in C-PCM": -75.5}, "energy_without_thermal_terms_by_ωB97M-V_kJ_per_mol": -162.1, "centre": "Si2", "centre's_charge": 1.84, "centre's_neighbours": [{"atoms": "Si2–O5", "group": "O(Si), which leaves", "length_ang": 1.727, "bond_order": 0.59, "charge": -1.04, "hydrogen_bonds_accepted": 0}, {"atoms": "Si2–N1", "group": "NH₃", "length_ang": 1.953, "bond_order": 0.45, "charge": -0.75, "hydrogen_bonds_accepted": 0, "angle_from_the_leaving_atom": 90}, {"atoms": "Si2–N3", "group": "NH₃", "length_ang": 1.949, "bond_order": 0.45, "charge": -0.75, "hydrogen_bonds_accepted": 0, "angle_from_the_leaving_atom": 90}, {"atoms": "Si2–O4", "group": "OH", "length_ang": 1.782, "bond_order": 0.52, "charge": -0.81, "hydrogen_bonds_accepted": 1, "angle_from_the_leaving_atom": 178}, {"atoms": "Si2–F7", "group": "F", "length_ang": 1.724, "bond_order": 0.48, "charge": -0.62, "hydrogen_bonds_accepted": 1, "angle_from_the_leaving_atom": 91}, {"atoms": "Si2–O10", "group": "OH", "length_ang": 1.731, "bond_order": 0.59, "charge": -0.91, "hydrogen_bonds_accepted": 1, "angle_from_the_leaving_atom": 93}]}, {"point": "saddle 4", "what": "Between the two ends of its descents, H21 moves from F8 to O5.", "unstable_mode_per_cm": "91i", "that_mode_mostly_changes": ["F8–H21", "O5–H21"], "free_energy_at_25_C_kJ_per_mol": {"ωB97M-V": -53.9, "PBE0-D3(BJ)": -42.5, "r²SCAN-D4": -56.7, "LC-ωPBE-D3(BJ)": -53.2, "ωB97M-V in C-PCM": -43.3}, "energy_without_thermal_terms_by_ωB97M-V_kJ_per_mol": -137.5, "centre": "Si2", "centre's_charge": 1.83, "centre's_neighbours": [{"atoms": "Si2–O5", "group": "OH(Si), which leaves", "length_ang": 1.848, "bond_order": 0.45, "charge": -0.9, "hydrogen_bonds_accepted": 0}, {"atoms": "Si2–N1", "group": "NH₃", "length_ang": 1.963, "bond_order": 0.45, "charge": -0.76, "hydrogen_bonds_accepted": 0, "angle_from_the_leaving_atom": 85}, {"atoms": "Si2–N3", "group": "NH₃", "length_ang": 1.942, "bond_order": 0.45, "charge": -0.77, "hydrogen_bonds_accepted": 0, "angle_from_the_leaving_atom": 88}, {"atoms": "Si2–O4", "group": "OH", "length_ang": 1.728, "bond_order": 0.6, "charge": -0.92, "hydrogen_bonds_accepted": 0, "angle_from_the_leaving_atom": 86}, {"atoms": "Si2–F7", "group": "F", "length_ang": 1.702, "bond_order": 0.51, "charge": -0.64, "hydrogen_bonds_accepted": 0, "angle_from_the_leaving_atom": 91}, {"atoms": "Si2–O10", "group": "OH", "length_ang": 1.728, "bond_order": 0.62, "charge": -0.95, "hydrogen_bonds_accepted": 0, "angle_from_the_leaving_atom": 173}], "other_changing_bonds": [{"atoms": "O5–H21", "length_ang": 1.196, "bond_order": 0.43}, {"atoms": "F8–H21", "length_ang": 1.154, "bond_order": 0.4}]}, {"point": "intermediate 4", "what": "an adduct", "molecules": "Si₂H₁₂N₂O₃F⁺ + F⁻ + 2 H₂O", "free_energy_at_25_C_kJ_per_mol": {"ωB97M-V": -63.1, "PBE0-D3(BJ)": -51.6, "r²SCAN-D4": -66.6, "LC-ωPBE-D3(BJ)": -62.1, "ωB97M-V in C-PCM": -54.6}, "energy_without_thermal_terms_by_ωB97M-V_kJ_per_mol": -149.3, "centre": "Si2", "centre's_charge": 1.84, "centre's_neighbours": [{"atoms": "Si2–O5", "group": "OH(Si), which leaves", "length_ang": 1.906, "bond_order": 0.4, "charge": -0.86, "hydrogen_bonds_accepted": 0}, {"atoms": "Si2–N1", "group": "NH₃", "length_ang": 1.941, "bond_order": 0.46, "charge": -0.76, "hydrogen_bonds_accepted": 0, "angle_from_the_leaving_atom": 86}, {"atoms": "Si2–N3", "group": "NH₃", "length_ang": 1.942, "bond_order": 0.46, "charge": -0.76, "hydrogen_bonds_accepted": 0, "angle_from_the_leaving_atom": 86}, {"atoms": "Si2–O4", "group": "OH", "length_ang": 1.71, "bond_order": 0.63, "charge": -0.95, "hydrogen_bonds_accepted": 0, "angle_from_the_leaving_atom": 174}, {"atoms": "Si2–F7", "group": "F", "length_ang": 1.706, "bond_order": 0.49, "charge": -0.63, "hydrogen_bonds_accepted": 0, "angle_from_the_leaving_atom": 84}, {"atoms": "Si2–O10", "group": "OH", "length_ang": 1.71, "bond_order": 0.63, "charge": -0.96, "hydrogen_bonds_accepted": 0, "angle_from_the_leaving_atom": 91}]}, {"point": "saddle 5", "what": "Between the two ends of its descents, Si2–O5 breaks.", "unstable_mode_per_cm": "31i", "that_mode_mostly_changes": ["Si2–O5"], "free_energy_at_25_C_kJ_per_mol": {"ωB97M-V": -46.3, "PBE0-D3(BJ)": -37.8, "r²SCAN-D4": -51.8, "LC-ωPBE-D3(BJ)": -43.8, "ωB97M-V in C-PCM": -36.7}, "energy_without_thermal_terms_by_ωB97M-V_kJ_per_mol": -124.7, "centre": "Si2", "centre's_charge": 1.9, "centre's_neighbours": [{"atoms": "Si2–O5", "group": "OH(Si), which leaves", "length_ang": 2.88, "bond_order": 0.06, "charge": -0.92, "hydrogen_bonds_accepted": 0}, {"atoms": "Si2–N1", "group": "NH₃", "length_ang": 1.932, "bond_order": 0.48, "charge": -0.77, "hydrogen_bonds_accepted": 0, "angle_from_the_leaving_atom": 81}, {"atoms": "Si2–N3", "group": "NH₃", "length_ang": 1.926, "bond_order": 0.47, "charge": -0.76, "hydrogen_bonds_accepted": 0, "angle_from_the_leaving_atom": 83}, {"atoms": "Si2–O4", "group": "OH", "length_ang": 1.658, "bond_order": 0.71, "charge": -0.93, "hydrogen_bonds_accepted": 0, "angle_from_the_leaving_atom": 172}, {"atoms": "Si2–F7", "group": "F", "length_ang": 1.655, "bond_order": 0.56, "charge": -0.6, "hydrogen_bonds_accepted": 0, "angle_from_the_leaving_atom": 71}, {"atoms": "Si2–O10", "group": "OH", "length_ang": 1.65, "bond_order": 0.76, "charge": -0.94, "hydrogen_bonds_accepted": 0, "angle_from_the_leaving_atom": 76}]}, {"point": "the products' complex", "molecules": "SiH₈N₂O₂F₂ + SiH₄O + 2 H₂O", "free_energy_at_25_C_kJ_per_mol": {"ωB97M-V": -106.2, "PBE0-D3(BJ)": -92.7, "r²SCAN-D4": -107.7, "LC-ωPBE-D3(BJ)": -102.8, "ωB97M-V in C-PCM": -93.9}, "energy_without_thermal_terms_by_ωB97M-V_kJ_per_mol": -189.9, "centre": "Si2", "centre's_charge": 1.89, "centre's_neighbours": [{"atoms": "Si2–O5", "group": "OH(Si), which leaves", "length_ang": 3.783, "bond_order": 0, "charge": -0.94, "hydrogen_bonds_accepted": 0}, {"atoms": "Si2–N1", "group": "NH₃", "length_ang": 1.945, "bond_order": 0.45, "charge": -0.75, "hydrogen_bonds_accepted": 0}, {"atoms": "Si2–N3", "group": "NH₃", "length_ang": 1.95, "bond_order": 0.45, "charge": -0.75, "hydrogen_bonds_accepted": 0}, {"atoms": "Si2–O4", "group": "OH", "length_ang": 1.736, "bond_order": 0.59, "charge": -0.91, "hydrogen_bonds_accepted": 1}, {"atoms": "Si2–F7", "group": "F", "length_ang": 1.704, "bond_order": 0.51, "charge": -0.65, "hydrogen_bonds_accepted": 0}, {"atoms": "Si2–F8", "group": "F", "length_ang": 1.699, "bond_order": 0.5, "charge": -0.63, "hydrogen_bonds_accepted": 0}, {"atoms": "Si2–O10", "group": "OH", "length_ang": 1.756, "bond_order": 0.55, "charge": -0.86, "hydrogen_bonds_accepted": 2}]}], "other_minima": [{"point": "intermediate 5", "what": "an adduct", "molecules": "Si₂H₁₀N₂O₂F₂ + 3 H₂O", "free_energy_at_25_C_kJ_per_mol": {"ωB97M-V": -117.8, "PBE0-D3(BJ)": -104.6, "r²SCAN-D4": -118.7, "LC-ωPBE-D3(BJ)": -113.5, "ωB97M-V in C-PCM": -111.3}, "energy_without_thermal_terms_by_ωB97M-V_kJ_per_mol": -207.1, "centre": "Si2", "centre's_charge": 1.88, "centre's_neighbours": [{"atoms": "Si2–O5", "group": "O(Si), which leaves", "length_ang": 1.746, "bond_order": 0.55, "charge": -1.02, "hydrogen_bonds_accepted": 1}, {"atoms": "Si2–N1", "group": "NH₃", "length_ang": 1.948, "bond_order": 0.45, "charge": -0.75, "hydrogen_bonds_accepted": 0, "angle_from_the_leaving_atom": 91}, {"atoms": "Si2–N3", "group": "NH₃", "length_ang": 1.937, "bond_order": 0.46, "charge": -0.75, "hydrogen_bonds_accepted": 0, "angle_from_the_leaving_atom": 91}, {"atoms": "Si2–O4", "group": "OH", "length_ang": 1.735, "bond_order": 0.58, "charge": -0.9, "hydrogen_bonds_accepted": 1, "angle_from_the_leaving_atom": 92}, {"atoms": "Si2–F7", "group": "F", "length_ang": 1.718, "bond_order": 0.49, "charge": -0.64, "hydrogen_bonds_accepted": 0, "angle_from_the_leaving_atom": 90}, {"atoms": "Si2–F8", "group": "F", "length_ang": 1.701, "bond_order": 0.5, "charge": -0.65, "hydrogen_bonds_accepted": 0, "angle_from_the_leaving_atom": 179}]}], "ways_into_side_wells": [{"from": "intermediate 2", "to": "intermediate 5", "point": "saddle 6", "what": "Between the two ends of its descents, Si2–F7 forms.", "unstable_mode_per_cm": "113i", "that_mode_mostly_changes": ["Si2–F7"], "free_energy_at_25_C_kJ_per_mol": {"ωB97M-V": -55.3, "PBE0-D3(BJ)": -42.6, "r²SCAN-D4": -59.2, "LC-ωPBE-D3(BJ)": -50.8, "ωB97M-V in C-PCM": -41.7}, "energy_without_thermal_terms_by_ωB97M-V_kJ_per_mol": -138.9, "centre": "Si2", "centre's_charge": 1.89, "centre's_neighbours": [{"atoms": "Si2–O5", "group": "O(Si), which leaves", "length_ang": 1.659, "bond_order": 0.67, "charge": -1.02, "hydrogen_bonds_accepted": 0}, {"atoms": "Si2–N1", "group": "NH₃", "length_ang": 1.908, "bond_order": 0.49, "charge": -0.76, "hydrogen_bonds_accepted": 0, "angle_from_the_leaving_atom": 91}, {"atoms": "Si2–N3", "group": "NH₃", "length_ang": 1.919, "bond_order": 0.49, "charge": -0.76, "hydrogen_bonds_accepted": 0, "angle_from_the_leaving_atom": 90}, {"atoms": "Si2–O4", "group": "OH", "length_ang": 1.664, "bond_order": 0.71, "charge": -0.93, "hydrogen_bonds_accepted": 0, "angle_from_the_leaving_atom": 107}, {"atoms": "Si2–F7", "group": "F", "length_ang": 2.567, "bond_order": 0.11, "charge": -0.65, "hydrogen_bonds_accepted": 3, "angle_from_the_leaving_atom": 75}, {"atoms": "Si2–F8", "group": "F", "length_ang": 1.657, "bond_order": 0.56, "charge": -0.61, "hydrogen_bonds_accepted": 0, "angle_from_the_leaving_atom": 149}]}], "net_reaction": {"about": "That bond's reaction with the neutral reagent, between separate molecules in the continuum with no explicit water, each at 1 mol/L but for water, which is pure. Against eight measured equilibria, ωB97M-V's net reactions are 28 kJ/mol (109%) too favourable for the four in which HF replaces a borate's OH, and 6 (47%) off on average for the rest. Against the NBS tables (Wagman et al., J. Phys. Chem. Ref. Data 11, Suppl. 2, 1982), ωB97M-V in SMD hydrates a lone HF 14 kJ/mol (43%) too weakly, and a water 4 kJ/mol (16%) too strongly, which by itself makes the side with HF too high.", "smiles": "F + N[Si](N)(O)O[SiH3] >> N[Si](N)(O)F + O[SiH3]", "free_energy_at_25_C_kJ_per_mol": {"ωB97M-V": -36.8, "PBE0-D3(BJ)": -34.5, "r²SCAN-D4": -38.9, "LC-ωPBE-D3(BJ)": -34.2, "CCSD(T)": -34.3, "ωB97M-V in C-PCM": -33.5}, "energy_without_thermal_terms_by_ωB97M-V_kJ_per_mol": -30.0}, "other_saddles_or_held_points": {"about": "These are the structures' own B3LYP-D4 energies, with no thermal terms, above the reactants' complex. None is on the paths above.", "list": [{"between": ["intermediate 2", "an adduct"], "is_a_saddle": true, "energy_kJ_per_mol": -26.5, "changing_bonds_ang": ["Si–O 2.48"]}, {"between": ["the products' complex", "intermediate 3"], "is_a_saddle": true, "energy_kJ_per_mol": -9.1, "changing_bonds_ang": ["Si–O 2.69"]}, {"between": ["the products' complex", "intermediate 5"], "is_a_saddle": true, "energy_kJ_per_mol": -4.3, "changing_bonds_ang": ["Si–O 2.84"]}, {"between": ["the reactants' complex", "intermediate 2"], "is_a_saddle": true, "energy_kJ_per_mol": 33.3, "changing_bonds_ang": ["Si–F 2.50", "N–H 1.49", "F–H 1.02"]}]}, "starts_in_the_search": 9559, "series": ["Si–OSiH₃, with OH or NH₂ on the centre, in which what changes is the number of NH₂ groups on the centre", "Si(NH₂)₂(OH)–OSiH₃ with each etchant"], "structures_ang": {"the separate cluster": ["N 0.724 0.107 1.628", "Si -0.572 0.125 0.525", "N -0.948 1.754 0.217", "O -1.983 -0.631 0.955", "O -0.111 -0.798 -0.753", "Si 1.092 -1.103 -1.828", "H 1.263 -0.742 1.788", "H 0.705 0.691 2.461", "H -1.824 2.013 -0.232", "H -0.217 2.435 0.027", "H -2.483 -0.242 1.688", "H 0.589 -2.088 -2.815", "H 2.276 -1.665 -1.131", "H 1.488 0.143 -2.530"], "the reactants' complex": ["N 2.404 -1.729 -0.938", "Si 0.966 -1.324 -0.174", "N 1.195 -0.037 1.099", "O 0.375 -2.615 0.594", "O -0.043 -0.567 -1.180", "Si -1.319 -0.541 -2.227", "F -2.332 1.580 0.411", "F -1.320 0.408 2.118", "O 1.914 2.279 -0.304", "O -1.689 -2.207 2.206", "O -0.593 3.150 -0.955", "H 2.821 -1.138 -1.653", "H 3.079 -2.366 -0.521", "H 1.529 0.860 0.664", "H 0.291 0.181 1.582", "H -0.396 -2.517 1.230", "H -1.497 0.848 -2.701", "H -2.540 -1.015 -1.538", "H -1.022 -1.428 -3.377", "H -0.763 2.975 -1.894", "H -1.875 1.036 1.197", "H 1.874 -0.302 1.822", "H 2.349 2.992 0.188", "H -1.642 -1.219 2.262", "H -1.552 -2.523 3.112", "H -1.237 2.581 -0.476", "H 1.022 2.638 -0.549"], "saddle 1": ["N 0.314 0.083 -1.559", "Si 0.651 -0.356 0.054", "N 1.436 1.206 0.640", "O -0.589 -0.388 1.119", "O 1.853 -1.391 0.392", "Si 2.349 -2.953 0.168", "F -1.793 -2.780 0.998", "F -0.381 -2.407 -0.750", "O 0.005 3.514 -0.101", "O -2.839 1.313 0.975", "O -1.839 2.044 -1.520", "H 0.023 -0.666 -2.184", "H 0.990 0.688 -2.027", "H 0.876 2.071 0.424", "H 1.583 1.192 1.657", "H -1.095 -1.226 1.240", "H 1.496 -3.893 0.930", "H 3.732 -3.017 0.697", "H 2.363 -3.305 -1.269", "H -1.175 1.320 -1.608", "H -1.140 -2.687 0.117", "H 2.363 1.350 0.221", "H -0.455 3.949 0.633", "H -3.605 0.721 1.018", "H -2.061 0.727 1.094", "H -2.349 1.794 -0.717", "H -0.713 3.096 -0.642"], "intermediate 1": ["N -1.493 0.118 0.980", "Si -0.431 0.844 -0.198", "N 0.344 1.962 1.240", "O 1.117 0.284 -0.423", "O -0.856 2.260 -0.971", "Si -1.649 2.621 -2.366", "F -1.076 -0.146 -1.445", "F 1.617 0.011 3.179", "O 1.509 -2.040 -1.921", "O 1.339 -3.297 0.560", "O 0.121 -1.667 2.353", "H -2.300 -0.381 0.609", "H -1.782 0.664 1.791", "H 0.793 1.399 1.977", "H -0.343 2.572 1.693", "H 1.210 -0.473 -1.039", "H -0.926 2.102 -3.554", "H -1.721 4.099 -2.459", "H -3.029 2.074 -2.362", "H 0.840 -2.269 -2.586", "H -0.519 -1.102 1.823", "H 1.068 2.575 0.858", "H 0.998 -0.750 2.829", "H 0.870 -4.138 0.449", "H 1.377 -2.902 -0.342", "H 0.563 -2.265 1.693", "H 2.362 -2.157 -2.369"], "saddle 2": ["N -1.264 0.362 0.975", "Si -0.242 0.741 -0.441", "N 0.696 2.095 0.644", "O 1.225 -0.014 -0.576", "O -0.667 1.973 -1.463", "Si -1.574 2.103 -2.834", "F -1.071 -0.440 -1.348", "F -0.078 -3.424 0.712", "O 2.421 -0.633 1.908", "O 1.244 -2.590 -1.395", "O -0.290 -1.614 2.208", "H -2.199 0.046 0.705", "H -1.385 1.104 1.668", "H 1.117 1.711 1.497", "H 0.090 2.871 0.926", "H 1.220 -0.926 -0.971", "H -1.001 1.289 -3.934", "H -1.560 3.531 -3.228", "H -2.974 1.679 -2.586", "H 1.601 -1.014 2.275", "H -0.756 -0.696 1.654", "H 1.464 2.508 0.106", "H -0.207 -2.502 1.498", "H 2.141 -2.953 -1.345", "H 0.767 -2.964 -0.606", "H -0.865 -1.855 2.951", "H 2.147 -0.390 0.999"], "intermediate 2": ["N -1.075 1.204 0.801", "Si 0.792 0.847 1.064", "N 2.687 0.624 1.417", "O 0.543 -0.608 1.771", "O 1.079 1.042 -0.529", "Si 1.473 0.746 -2.089", "F 0.872 2.205 1.977", "F -2.200 -0.957 -0.514", "O -1.908 -1.737 1.949", "O 0.062 -2.285 -0.945", "O -2.831 0.261 -2.746", "H -1.218 2.089 0.305", "H -1.599 1.275 1.679", "H 2.886 0.516 2.417", "H 3.241 1.422 1.090", "H -0.788 -1.791 -0.826", "H 2.052 1.987 -2.658", "H 2.473 -0.344 -2.171", "H 0.263 0.378 -2.860", "H -1.811 -2.699 2.009", "H -2.144 -1.552 1.000", "H -1.535 0.456 0.235", "H -1.982 0.441 -3.175", "H 3.068 -0.208 0.955", "H -2.588 -0.210 -1.906", "H 0.552 -2.100 -0.130", "H -0.365 -1.000 1.879"], "saddle 3": ["N -1.544 1.275 -0.051", "Si 0.139 0.937 0.780", "N 1.737 0.056 1.364", "O 0.148 2.197 1.860", "O 0.952 1.585 -0.508", "Si 1.306 1.640 -2.101", "F -0.660 -0.271 1.614", "F -2.297 -0.897 -1.535", "O -3.020 -1.851 0.809", "O 0.117 -1.181 -0.876", "O 1.263 -2.906 0.890", "H -1.539 2.153 -0.578", "H -2.283 1.362 0.653", "H 2.581 0.502 0.993", "H 1.770 -0.944 1.107", "H -0.830 -1.170 -1.226", "H 2.054 2.892 -2.364", "H 2.143 0.478 -2.492", "H 0.063 1.629 -2.913", "H -2.307 -1.461 1.340", "H -2.812 -1.531 -0.108", "H -1.861 0.516 -0.702", "H 0.750 -2.444 0.184", "H 1.811 0.080 2.387", "H 1.908 -3.450 0.414", "H 0.689 -1.238 -1.655", "H -0.280 2.045 2.714"], "intermediate 3": ["N -0.737 1.386 0.772", "Si -0.051 -0.026 -0.390", "N 0.708 -1.451 -1.481", "O -0.671 -1.250 0.748", "O 0.611 1.156 -1.460", "Si 2.024 1.967 -1.537", "F 1.401 -0.041 0.540", "F -0.383 -1.262 3.093", "O -3.301 -1.801 -0.190", "O -1.547 -0.095 -1.258", "O 1.672 0.567 3.262", "H -0.971 2.224 0.234", "H -0.070 1.673 1.495", "H 0.643 -1.233 -2.479", "H 0.230 -2.345 -1.337", "H -0.503 -1.250 2.020", "H 3.186 1.055 -1.718", "H 1.968 2.881 -2.707", "H 2.265 2.788 -0.320", "H -3.357 -2.619 -0.706", "H -2.833 -1.156 -0.776", "H -1.591 1.099 1.259", "H 1.818 0.502 2.301", "H 1.699 -1.611 -1.276", "H 0.932 -0.061 3.392", "H -1.569 0.479 -2.035", "H -1.574 -1.577 0.555"], "saddle 4": ["N 1.181 1.428 0.766", "Si -0.675 0.820 0.964", "N -0.037 -1.002 1.173", "O -2.298 0.232 0.866", "O -0.615 0.579 -0.867", "Si -2.011 0.531 -1.798", "F -1.106 2.454 0.765", "F 1.278 -0.191 -2.025", "O 0.229 -2.639 -1.349", "O -0.561 0.942 2.684", "O 3.143 -0.694 -0.115", "H 1.454 1.953 1.601", "H 1.272 2.072 -0.025", "H 0.889 -1.075 1.605", "H -0.002 -1.558 0.303", "H 0.901 -3.328 -1.239", "H -2.723 -0.761 -1.703", "H -1.506 0.666 -3.190", "H -2.908 1.668 -1.517", "H 2.541 -0.611 -0.886", "H 0.369 0.222 -1.445", "H 1.899 0.699 0.630", "H 0.707 -1.881 -1.745", "H -0.681 -1.489 1.803", "H -0.755 1.830 3.013", "H 2.925 -1.555 0.273", "H -2.911 0.689 1.457"], "intermediate 4": ["N -1.752 -0.959 1.036", "Si 0.018 -1.233 0.287", "N 1.710 -1.306 -0.662", "O 0.253 -2.734 1.071", "O -0.325 0.340 -0.732", "Si -1.053 0.436 -2.246", "F -0.710 -2.024 -1.037", "F 0.426 2.274 0.420", "O 2.764 1.515 -0.769", "O 0.728 -0.315 1.544", "O -2.020 1.984 1.588", "H -2.504 -1.287 0.423", "H -1.847 -1.473 1.916", "H 2.380 -1.883 -0.147", "H 2.139 -0.370 -0.765", "H 3.517 1.626 -0.170", "H -2.436 -0.080 -2.185", "H -0.252 -0.297 -3.248", "H -1.066 1.881 -2.568", "H -1.127 2.219 1.251", "H -0.004 1.263 -0.259", "H -1.935 0.037 1.248", "H 2.002 1.912 -0.292", "H 1.632 -1.715 -1.598", "H 0.775 0.647 1.425", "H -1.991 2.187 2.535", "H 0.680 -2.644 1.934"], "saddle 5": ["N -1.339 -0.639 0.404", "Si 0.464 -1.311 0.235", "N 2.234 -1.679 -0.429", "O 0.331 -2.595 1.274", "O 0.520 0.703 -1.824", "Si 0.027 0.304 -3.347", "F -0.064 -1.988 -1.180", "F -0.688 1.641 1.883", "O -0.673 2.688 -0.496", "O 1.106 0.015 0.978", "O -1.303 1.045 4.356", "H -1.670 -0.218 -0.469", "H -1.997 -1.392 0.630", "H 2.490 -1.025 -1.177", "H 2.324 -2.623 -0.816", "H -0.690 2.370 0.449", "H -1.375 -0.191 -3.365", "H 0.935 -0.758 -3.835", "H 0.112 1.478 -4.256", "H -1.095 1.292 3.417", "H 0.098 1.480 -1.357", "H -1.421 0.098 1.125", "H -0.170 3.516 -0.483", "H 2.946 -1.577 0.302", "H 0.482 0.679 1.378", "H -2.262 1.154 4.435", "H 0.678 -2.467 2.169"], "the products' complex": ["N 0.147 -1.196 -1.809", "Si -0.328 -1.048 0.072", "N -1.011 -0.955 1.895", "O 1.038 -1.996 0.572", "O -0.667 2.557 1.167", "Si -2.274 2.730 0.847", "F -1.298 -2.435 -0.134", "F -1.618 -0.054 -0.414", "O 3.410 -1.357 -0.665", "O 0.624 0.411 0.290", "O 1.481 1.612 -2.018", "H 0.658 -0.373 -2.153", "H -0.685 -1.296 -2.397", "H -2.004 -0.700 1.920", "H -0.923 -1.851 2.382", "H 2.570 -1.610 -0.209", "H -2.661 4.038 1.432", "H -2.567 2.756 -0.608", "H -3.096 1.669 1.486", "H 2.450 1.584 -2.015", "H -0.189 1.748 0.829", "H 0.740 -2.010 -1.992", "H 3.179 -0.559 -1.164", "H -0.517 -0.261 2.463", "H 1.446 0.264 0.781", "H 1.217 1.280 -1.127", "H 0.876 -2.949 0.569"], "intermediate 5": ["N -0.054 -1.072 -2.616", "Si -0.555 -0.680 -0.775", "N -1.139 -0.411 1.052", "O -0.273 1.012 -1.039", "O 1.085 -0.941 -0.232", "Si 1.905 -2.329 0.074", "F -0.899 -2.351 -0.574", "F -2.157 -0.450 -1.298", "O -1.682 2.992 0.087", "O -0.201 2.227 2.256", "O 2.204 1.183 1.256", "H -0.703 -0.635 -3.276", "H -0.053 -2.076 -2.824", "H -2.153 -0.280 1.102", "H 0.638 1.284 -0.862", "H 1.845 0.427 0.745", "H 3.305 -1.950 0.394", "H 1.922 -3.234 -1.104", "H 1.348 -3.068 1.237", "H -0.921 -1.219 1.642", "H -1.235 2.241 -0.391", "H 1.408 1.598 1.651", "H -0.395 2.666 3.097", "H -0.717 0.413 1.505", "H -0.791 2.643 1.580", "H -2.612 2.730 0.159", "H 0.880 -0.720 -2.844"], "saddle 6": ["N 0.082 0.065 -2.265", "Si -0.957 -0.540 -0.784", "N -1.869 -0.875 0.871", "O -2.048 -1.303 -1.782", "O 0.200 -1.658 -0.385", "Si 1.620 -1.938 0.383", "F 0.729 0.760 0.650", "F -1.531 1.010 -0.671", "O -0.231 3.245 0.790", "O -0.234 0.366 3.025", "O 2.365 1.634 -1.171", "H 0.455 -0.725 -2.801", "H -0.471 0.633 -2.915", "H -1.374 -0.467 1.686", "H -2.817 -0.483 0.882", "H -2.653 -1.955 -1.400", "H 2.732 -1.133 -0.173", "H 1.521 -1.731 1.847", "H 1.933 -3.372 0.148", "H -1.954 -1.879 1.062", "H -1.046 3.237 0.268", "H 1.830 1.359 -0.380", "H 0.098 2.316 0.723", "H 0.262 -0.346 3.457", "H 0.263 0.550 2.185", "H 2.201 2.584 -1.264", "H 0.895 0.644 -1.985"]}, "run_times": ["search by a learned potential (OrbMol-v2) plus a model of solvation (27 atoms): 647 s on 32 vCPUs (AMD EPYC).", "convergence of saddles, with the descents to their ends, by B3LYP-D4 in C-PCM water, in PySCF, 9 runs (27 atoms): 346 to 1,014 s each on 8 vCPUs (AMD EPYC, Intel Xeon).", "relaxation of the lowest candidates by B3LYP-D4 in C-PCM water, in PySCF, 8 runs (27 atoms): 42 to 990 s each on 8 vCPUs (AMD EPYC, Intel Xeon).", "vibrations by B3LYP-D4 in C-PCM water, in PySCF, 14 runs (14 to 27 atoms): 98 to 1,111 s each on 16 vCPUs (AMD EPYC, Intel Xeon).", "def2-TZVPD single points in PySCF, in four functionals in SMD water, and in ωB97M-V also in C-PCM and a vacuum, 22 runs (2 to 27 atoms): 11 to 1,127 s each on 4 vCPUs (AMD EPYC, Intel Xeon).", "search by a learned potential (OrbMol-v2) plus a model of solvation, 3 runs (13 to 14 atoms): 141 to 165 s each on 16 vCPUs (AMD EPYC).", "relaxation of the lowest candidates by B3LYP-D4 in C-PCM water, in PySCF, 6 runs (2 to 14 atoms): 12 to 174 s each on 4 vCPUs (AMD EPYC).", "vibrations by B3LYP-D4 in C-PCM water, in PySCF, 5 runs (2 to 13 atoms): 7 to 180 s each on 4 vCPUs (AMD EPYC).", "search by a learned potential (OrbMol-v2) plus a model of solvation, 3 runs (2 to 10 atoms): 11 to 41 s each on 4 vCPUs (AMD EPYC)."]}